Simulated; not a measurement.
{"series": "Ag adatoms on faces of Au", "what_changes": "the face", "about": "These values are gathered from the members' own records, and the series may have further members that aren't given here. A pair of members is compared in the methods that have both. The methods disagree on it if two put it in opposite orders, each by more than any stated margin, and it's otherwise too close to tell if one is within that margin. Signs are counted likewise. A percentage is null where the mean size is within the margin. Agreement between methods doesn't show that they're right.", "quantities": [{"quantity": "barrier for hopping, in the easiest direction, in eV", "methods_and_checks": ["Plane-wave PAW in the DFT code. Sites and paths were searched on a learned potential that was corrected to each member's first method, and were converged in every semilocal one, while any hybrid's values are single points. A barrier for hopping is the highest saddle on the lowest route that was found from the adatom's lowest site to a copy of it, less that site's energy. On flat faces, mostly of metals, r²SCAN+rVV10's barriers have a median error of 26% against 87 measurements, which misses our mark of 20%."], "members": [{"member": "Au(100)", "r²SCAN+rVV10": 0.607, "PBEsol": 0.634, "RPBE": 0.448}, {"member": "Au(111)", "r²SCAN+rVV10": 0.087, "PBEsol": 0.1, "RPBE": 0.074}], "agreement": {"margin": 0.02, "all methods": {"on_each_member's_sign": {"agree": 2, "disagree": 0}, "on_each_pair's_order": {"agree": 1, "disagree": 0}}, "PBEsol against r²SCAN+rVV10": {"on_each_member's_sign": {"agree": 2, "disagree": 0}, "on_each_pair's_order": {"agree": 1, "disagree": 0}, "mean_difference": 0.02, "mean_absolute_difference_as_percent_of_the_mean_size": 5.8, "mean_absolute_difference_in_changes_between_members_as_percent_of_their_mean_size": 2.7}, "RPBE against r²SCAN+rVV10": {"on_each_member's_sign": {"agree": 2, "disagree": 0}, "on_each_pair's_order": {"agree": 1, "disagree": 0}, "mean_difference": -0.086, "mean_absolute_difference_as_percent_of_the_mean_size": 24.8, "mean_absolute_difference_in_changes_between_members_as_percent_of_their_mean_size": 28.1}}}, {"quantity": "adsorption energy, in eV", "methods_and_checks": ["Plane-wave PAW in the DFT code. Sites and paths were searched on a learned potential that was corrected to each member's first method, and were converged in every semilocal one, while any hybrid's values are single points. An adsorption energy is from the clean slab and the free atom, and is negative where the atom binds. Against 26 measured adsorption energies of metal atoms, nearly all on metals, r²SCAN+rVV10's median error is 26% (0.53 eV; always guessing the measured median gives 15%), and it binds too strongly in 21. That misses our mark of 10%."], "members": [{"member": "Au(100)", "r²SCAN+rVV10": -2.921, "PBEsol": -2.836, "RPBE": -1.903}, {"member": "Au(111)", "r²SCAN+rVV10": -2.534, "PBEsol": -2.466, "RPBE": -1.633}], "agreement": {"margin": 0.02, "all methods": {"on_each_member's_sign": {"agree": 2, "disagree": 0}, "on_each_pair's_order": {"agree": 1, "disagree": 0}}, "PBEsol against r²SCAN+rVV10": {"on_each_member's_sign": {"agree": 2, "disagree": 0}, "on_each_pair's_order": {"agree": 1, "disagree": 0}, "mean_difference": 0.0765, "mean_absolute_difference_as_percent_of_the_mean_size": 2.8, "mean_absolute_difference_in_changes_between_members_as_percent_of_their_mean_size": 4.4}, "RPBE against r²SCAN+rVV10": {"on_each_member's_sign": {"agree": 2, "disagree": 0}, "on_each_pair's_order": {"agree": 1, "disagree": 0}, "mean_difference": 0.959, "mean_absolute_difference_as_percent_of_the_mean_size": 35.2, "mean_absolute_difference_in_changes_between_members_as_percent_of_their_mean_size": 30.2}}}]}